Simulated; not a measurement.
{"series": "Core levels after a step on bare TiN(100): HfCl₄ loses one Cl after another, the first as it arrives from the gas", "what_changes": "the number of ligands already lost", "about": "These values are gathered from the members' own records, and the series may have further members that aren't given here. A pair of members is compared in the methods that have both. The methods disagree on it if two put it in opposite orders, each by more than any stated margin, and it's otherwise too close to tell if one is within that margin. Signs are counted likewise. A percentage is null where the mean size is within the margin. Agreement between methods doesn't show that they're right.", "quantities": [{"quantity": "Hf 4f7/2 binding energy from the Fermi level, in eV", "methods_and_checks": ["Plane-wave PAW DFT in VASP 6.6.1, as the difference of total energies with and without a core hole, corrected on a surface for the hole's periodic images. Each functional takes the same structure, which r²SCAN+rVV10 in our DFT code relaxed, mostly from a learned potential's proposal. Each element's binding energies are tied to one measured line, so the functionals' agreement on their size shows little, and it's their changes between members that test them. The runs have a frozen core, and on our test molecules r²SCAN's 2p shifts of Al, Si, P and S were on average 6 to 7% larger than all-electron PySCF's, by up to 0.6 eV, and some metals' were off by as large a share or more. A small shift whose initial- and final-state parts nearly cancel can be off by a larger one. A member with unlike atoms of an element gives the sort that its note names. Unless the quantity names an element, that atom can be of another element from one member to the next, as the one that binds comes first. Outside metals each face has its own zero, its vacuum level, so a change of binding energy between faces includes that of their potentials, and spectra wouldn't show it as it stands. Members can differ in their site and coverage, and their own records have the known errors."], "members": [{"member": "0", "note": "4f7/2 of Hf in Cl3Hf, bonded to 3 Cl, and to N of the surface; its own record has a doubt; its sort is unchecked against measurements", "r²SCAN": 15.93, "RPBE": 15.79, "PBEsol": 15.72}, {"member": "1", "note": "4f7/2 of Hf in Cl2Hf, bonded to 2 Cl, and to N of the surface; its sort is unchecked against measurements", "r²SCAN": 15.14, "RPBE": 15.07, "PBEsol": 15.04}], "agreement": {"margin": 0.1, "all methods": {"on_each_member's_sign": {"agree": 2, "disagree": 0}, "on_each_pair's_order": {"agree": 1, "disagree": 0}}, "RPBE against r²SCAN": {"on_each_member's_sign": {"agree": 2, "disagree": 0}, "on_each_pair's_order": {"agree": 1, "disagree": 0}, "mean_difference": -0.105, "mean_absolute_difference_as_percent_of_the_mean_size": 0.7, "mean_absolute_difference_in_changes_between_members_as_percent_of_their_mean_size": 8.9}, "PBEsol against r²SCAN": {"on_each_member's_sign": {"agree": 2, "disagree": 0}, "on_each_pair's_order": {"agree": 1, "disagree": 0}, "mean_difference": -0.155, "mean_absolute_difference_as_percent_of_the_mean_size": 1.0, "mean_absolute_difference_in_changes_between_members_as_percent_of_their_mean_size": 13.9}}}, {"quantity": "Cl 2p3/2 binding energy from the Fermi level, in eV", "methods_and_checks": ["Plane-wave PAW DFT in VASP 6.6.1, as the difference of total energies with and without a core hole, corrected on a surface for the hole's periodic images. Each functional takes the same structure, which r²SCAN+rVV10 in our DFT code relaxed, mostly from a learned potential's proposal. Each element's binding energies are tied to one measured line, so the functionals' agreement on their size shows little, and it's their changes between members that test them. The runs have a frozen core, and on our test molecules r²SCAN's 2p shifts of Al, Si, P and S were on average 6 to 7% larger than all-electron PySCF's, by up to 0.6 eV, and some metals' were off by as large a share or more. A small shift whose initial- and final-state parts nearly cancel can be off by a larger one. A member with unlike atoms of an element gives the sort that its note names. Unless the quantity names an element, that atom can be of another element from one member to the next, as the one that binds comes first. Outside metals each face has its own zero, its vacuum level, so a change of binding energy between faces includes that of their potentials, and spectra wouldn't show it as it stands. Members can differ in their site and coverage, and their own records have the known errors."], "members": [{"member": "0", "note": "2p3/2 of Cl, bonded to Ti of the surface; its own record has a doubt; its sort is unchecked against measurements", "r²SCAN": 198.08, "RPBE": 198.05, "PBEsol": 198.03}, {"member": "1", "note": "2p3/2 of Cl, bonded to Ti of the surface; its sort is unchecked against measurements", "r²SCAN": 197.94, "RPBE": 197.93, "PBEsol": 197.91}], "agreement": {"margin": 0.1, "all methods": {"on_each_member's_sign": {"agree": 2, "disagree": 0}, "on_each_pair's_order": {"agree": 1, "disagree": 0}}, "RPBE against r²SCAN": {"on_each_member's_sign": {"agree": 2, "disagree": 0}, "on_each_pair's_order": {"agree": 1, "disagree": 0}, "mean_difference": -0.02, "mean_absolute_difference_as_percent_of_the_mean_size": 0.0, "mean_absolute_difference_in_changes_between_members_as_percent_of_their_mean_size": 14.3}, "PBEsol against r²SCAN": {"on_each_member's_sign": {"agree": 2, "disagree": 0}, "on_each_pair's_order": {"agree": 1, "disagree": 0}, "mean_difference": -0.04, "mean_absolute_difference_as_percent_of_the_mean_size": 0.0, "mean_absolute_difference_in_changes_between_members_as_percent_of_their_mean_size": 14.3}}}, {"quantity": "shift from the substrate's own line, of a surface atom that the species has changed, in eV", "methods_and_checks": ["Plane-wave PAW DFT in VASP 6.6.1, as the difference of total energies with and without a core hole, corrected on a surface for the hole's periodic images. Each functional takes the same structure, which r²SCAN+rVV10 in our DFT code relaxed, mostly from a learned potential's proposal. Each element's binding energies are tied to one measured line, so the functionals' agreement on their size shows little, and it's their changes between members that test them. The runs have a frozen core, and on our test molecules r²SCAN's 2p shifts of Al, Si, P and S were on average 6 to 7% larger than all-electron PySCF's, by up to 0.6 eV, and some metals' were off by as large a share or more. A small shift whose initial- and final-state parts nearly cancel can be off by a larger one. A member with unlike atoms of an element gives the sort that its note names. Unless the quantity names an element, that atom can be of another element from one member to the next, as the one that binds comes first. Outside metals each face has its own zero, its vacuum level, so a change of binding energy between faces includes that of their potentials, and spectra wouldn't show it as it stands. Members can differ in their site and coverage, and their own records have the known errors."], "members": [{"member": "0", "note": "2p3/2 of surface Ti bonded to 5 N, and to Cl of the species; the mean of 3 at 0.01 and 1 at 0.53 in r²SCAN; its own record has a doubt; its sort is unchecked against measurements", "r²SCAN": 0.14, "RPBE": 0.11, "PBEsol": 0.11}, {"member": "1", "note": "2p3/2 of surface Ti bonded to 5 N, and to Cl of the species; the mean of 2 at 0.06 and 2 at 0.58 in r²SCAN; its sort is unchecked against measurements", "r²SCAN": 0.32, "RPBE": 0.26, "PBEsol": 0.25}], "agreement": {"margin": 0.1, "all methods": {"on_each_member's_sign": {"agree": 2, "disagree": 0}, "on_each_pair's_order": {"agree": 1, "disagree": 0}}, "RPBE against r²SCAN": {"on_each_member's_sign": {"agree": 2, "disagree": 0}, "on_each_pair's_order": {"agree": 1, "disagree": 0}, "mean_difference": -0.045, "mean_absolute_difference_as_percent_of_the_mean_size": 19.6, "mean_absolute_difference_in_changes_between_members_as_percent_of_their_mean_size": 16.7}, "PBEsol against r²SCAN": {"on_each_member's_sign": {"agree": 2, "disagree": 0}, "on_each_pair's_order": {"agree": 1, "disagree": 0}, "mean_difference": -0.05, "mean_absolute_difference_as_percent_of_the_mean_size": 21.7, "mean_absolute_difference_in_changes_between_members_as_percent_of_their_mean_size": 22.2}}}]}